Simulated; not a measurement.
{"series": "S in place of the N on the dangling bonds in a stack of Si₃N₄ on Si(001)", "what_changes": "the site", "about": "These values are gathered from the members' own records, and the series may have further members that aren't given here. A pair of members is compared in the methods that have both. The methods disagree on it if two put it in opposite orders, each by more than any stated margin, and it's otherwise too close to tell if one is within that margin. Signs are counted likewise. A percentage is null where the mean size is within the margin. Agreement between methods doesn't show that they're right.", "quantities": [{"quantity": "the energy that passivation takes up, in eV, with atoms exchanged with their elements and the Fermi level at mid-gap in Si", "methods_and_checks": ["Plane-wave PAW DFT, with waves that fade out about a cutoff of 510 eV and end at 561, the one k-point (¼, ¼, ¼) and 0.01 eV of Gaussian smearing. The meta-GGA r²SCAN and the screened hybrid HSE06 each relaxed all the atoms, at a fixed lattice. The learned potential PET-MAD proposed the forms. Each defect is in its lowest held charge, and a group such as OH is whole unless a note says otherwise. A layer's band edges are calculated apart, in the same functional on a k-mesh, and lined up by the potential at its inner atoms. They are the bulk material's, and lack a thin layer's confinement, though a monolayer's are those of the lone sheet. A crystal's have r²SCAN's shift from spin–orbit coupling, which nothing else has, and a glass's lie in the tails of its bands. Against 10 measured activation energies of H₂'s reaction with dangling bonds and of the H's loss, with zero-point terms, HSE06 was 0.35 eV off on average (16% of their size). That missed our marks, but beat predicting no change between like cases. The others' mean misses were: HISS 0.36 eV (17%), r²SCAN 0.39 eV (18%). At the Si and Ge of a channel, its barriers counted from H₂ in the gas were on average 0.33 eV too low (21%), and its energies to free an H atom 0.48 eV too high (18%). Some of the measured barriers count from H₂ dissolved in the oxide, which could move that first error by 0.1 eV (6%) either way. Those are all in Si, SiGe, SiC or SiO₂, and no other material's, passivant's or step's energy was checked. r²SCAN's anharmonic X–H stretches were on average 2.6% from 12 measured ones, some of them on free surfaces. That failed our check, as it did no better between like cases than predicting no change. Against 10 measured levels of dangling bonds at Si and SiC under SiO₂, HSE06 was 0.58 eV off on average (28% of the gap). That failed our check, as it did no better between like cases than predicting no change. On Si its +1/0 levels were on average 0.31 eV too low (28%), and its 0/−1 levels 0.13 eV too high (12%). On SiC those of a C adatom over a second-layer C, which may not be the measured centre, were 2.01 eV too high (62%). Against 46 measured levels of main-group defects in bulk crystals, placed in the middle of such stacks' channels, HSE06 gave a value for 43, and was 0.13 eV off on average (7% of the gap). That missed our marks, but beat predicting no change between like cases. Against 24 measured levels of transition metals placed likewise, HSE06 was 0.18 eV off on average (13% of the gap). That passed our check. Against 9 measured levels in insulators, which are less surely assigned, HSE06 gave a value for 7, and was 0.54 eV off on average (8% of the insulator's calculated gap), mostly too low. That missed our marks, but beat predicting no change between like cases. Against 36 measured valence offsets at insulators, HSE06 was 0.73 eV off on average (36% of their size), mostly too low. That missed our marks, but beat predicting no change between like cases. HSE06's isotropic hyperfine couplings were a median of 22% from 9 measured ones. That missed our marks, but beat predicting no change between like cases. For Si₃N₄ on Si(001), the HSE06 barrier for holes from Si into amorphous Si₃N₄, as a mean over its interfaces, is 0.43 eV (23%) under the median of 5 laboratories' measurements. For Si₃N₄ on Si(001), the HSE06 barrier for electrons from the valence edge of Si into amorphous Si₃N₄, as a mean over its interfaces, is 0.20 eV (6%) under one laboratory's measurement. At the nitride's K centre (a dangling bond on Si with three N behind it), HSE06 had the neutral's spin on that Si, as measured, at 6 of 6 sites, and the measured negative U at 2 of 6 sites (with no value at 1). The mean of its two levels was 1.22 eV too low (27% of the gap). This is no independent check. "], "members": [{"member": "a dangling bond on N, backed by two Si, at H134, 0.4 Å into the amorphous Si₃N₄ from interface 1, Si(001) under Si₃N₄", "note": "Bare: In HSE06's charge +1 and 0 every held start rebonded, so that the defect left the site at which it was made, or spread into the glass. A level to a charge that stayed includes that rearrangement, which needn't be undone when the carrier returns. Bare: In HSE06's charge −1 one of the stack's own H atoms has left its bond (N141–H142), which makes another defect. Its energy and levels include that reaction. With the passivant: In HSE06's charge +2 and +1 every held start rebonded, so that the defect left the site at which it was made, or spread into the glass. A level to a charge that stayed includes that rearrangement, which needn't be undone when the carrier returns.", "HSE06": 0.62, "HISS": 0.75, "r²SCAN": 0.86}, {"member": "a dangling bond on N, backed by two Si, at H136, 0.6 Å into the amorphous Si₃N₄ from interface 2, Si(001) under Si₃N₄", "note": "At mid-gap HSE06 has the charge −1 when bare, and 0 with the passivant. With the passivant: In HSE06 these atoms have left their sites in the clean stack, by up to 1.7 Å: in charge +2, Si195. The energies and levels of such a charge include that rearrangement. With the passivant: In HSE06's charge +2 the defect's rebonding has left Si7 short of a bond, about 4 Å away and 1.3 Å into the Si from interface 2, Si(001) under Si₃N₄. A carrier on such an atom counts as staying at the defect, but the place given and the model of the images don't follow it there. ", "HSE06": 0.87, "HISS": 0.87, "r²SCAN": 1.2}, {"member": "a dangling bond on N, backed by two Si, at H138, 4.1 Å into the amorphous Si₃N₄ from interface 2, Si(001) under Si₃N₄", "note": "At mid-gap HSE06 has the charge −1 when bare, and 0 with the passivant.", "HSE06": 0.31, "HISS": 0.36, "r²SCAN": 0.44}], "agreement": {"margin": 0.05, "all methods": {"on_each_member's_sign": {"agree": 3, "disagree": 0}, "on_each_pair's_order": {"agree": 3, "disagree": 0}}, "HISS against HSE06": {"on_each_member's_sign": {"agree": 3, "disagree": 0}, "on_each_pair's_order": {"agree": 3, "disagree": 0}, "mean_difference": 0.06, "mean_absolute_difference_as_percent_of_the_mean_size": 10.0, "mean_absolute_difference_in_changes_between_members_as_percent_of_their_mean_size": 23.2}, "r²SCAN against HSE06": {"on_each_member's_sign": {"agree": 3, "disagree": 0}, "on_each_pair's_order": {"agree": 3, "disagree": 0}, "mean_difference": 0.233, "mean_absolute_difference_as_percent_of_the_mean_size": 38.9, "mean_absolute_difference_in_changes_between_members_as_percent_of_their_mean_size": 35.7}}}, {"quantity": "the level +2/0 with the passivant, in eV over the valence edge of Si", "methods_and_checks": ["Plane-wave PAW DFT, with waves that fade out about a cutoff of 510 eV and end at 561, the one k-point (¼, ¼, ¼) and 0.01 eV of Gaussian smearing. The meta-GGA r²SCAN and the screened hybrid HSE06 each relaxed all the atoms, at a fixed lattice. The learned potential PET-MAD proposed the forms. Each defect is in its lowest held charge, and a group such as OH is whole unless a note says otherwise. A layer's band edges are calculated apart, in the same functional on a k-mesh, and lined up by the potential at its inner atoms. They are the bulk material's, and lack a thin layer's confinement, though a monolayer's are those of the lone sheet. A crystal's have r²SCAN's shift from spin–orbit coupling, which nothing else has, and a glass's lie in the tails of its bands. Against 10 measured activation energies of H₂'s reaction with dangling bonds and of the H's loss, with zero-point terms, HSE06 was 0.35 eV off on average (16% of their size). That missed our marks, but beat predicting no change between like cases. The others' mean misses were: HISS 0.36 eV (17%), r²SCAN 0.39 eV (18%). At the Si and Ge of a channel, its barriers counted from H₂ in the gas were on average 0.33 eV too low (21%), and its energies to free an H atom 0.48 eV too high (18%). Some of the measured barriers count from H₂ dissolved in the oxide, which could move that first error by 0.1 eV (6%) either way. Those are all in Si, SiGe, SiC or SiO₂, and no other material's, passivant's or step's energy was checked. r²SCAN's anharmonic X–H stretches were on average 2.6% from 12 measured ones, some of them on free surfaces. That failed our check, as it did no better between like cases than predicting no change. Against 10 measured levels of dangling bonds at Si and SiC under SiO₂, HSE06 was 0.58 eV off on average (28% of the gap). That failed our check, as it did no better between like cases than predicting no change. On Si its +1/0 levels were on average 0.31 eV too low (28%), and its 0/−1 levels 0.13 eV too high (12%). On SiC those of a C adatom over a second-layer C, which may not be the measured centre, were 2.01 eV too high (62%). Against 46 measured levels of main-group defects in bulk crystals, placed in the middle of such stacks' channels, HSE06 gave a value for 43, and was 0.13 eV off on average (7% of the gap). That missed our marks, but beat predicting no change between like cases. Against 24 measured levels of transition metals placed likewise, HSE06 was 0.18 eV off on average (13% of the gap). That passed our check. Against 9 measured levels in insulators, which are less surely assigned, HSE06 gave a value for 7, and was 0.54 eV off on average (8% of the insulator's calculated gap), mostly too low. That missed our marks, but beat predicting no change between like cases. Against 36 measured valence offsets at insulators, HSE06 was 0.73 eV off on average (36% of their size), mostly too low. That missed our marks, but beat predicting no change between like cases. HSE06's isotropic hyperfine couplings were a median of 22% from 9 measured ones. That missed our marks, but beat predicting no change between like cases. For Si₃N₄ on Si(001), the HSE06 barrier for holes from Si into amorphous Si₃N₄, as a mean over its interfaces, is 0.43 eV (23%) under the median of 5 laboratories' measurements. For Si₃N₄ on Si(001), the HSE06 barrier for electrons from the valence edge of Si into amorphous Si₃N₄, as a mean over its interfaces, is 0.20 eV (6%) under one laboratory's measurement. At the nitride's K centre (a dangling bond on Si with three N behind it), HSE06 had the neutral's spin on that Si, as measured, at 6 of 6 sites, and the measured negative U at 2 of 6 sites (with no value at 1). The mean of its two levels was 1.22 eV too low (27% of the gap). This is no independent check. "], "members": [{"member": "a dangling bond on N, backed by two Si, at H134, 0.4 Å into the amorphous Si₃N₄ from interface 1, Si(001) under Si₃N₄", "note": "Bare: In HSE06's charge +1 and 0 every held start rebonded, so that the defect left the site at which it was made, or spread into the glass. A level to a charge that stayed includes that rearrangement, which needn't be undone when the carrier returns. Bare: In HSE06's charge −1 one of the stack's own H atoms has left its bond (N141–H142), which makes another defect. Its energy and levels include that reaction. With the passivant: In HSE06's charge +2 and +1 every held start rebonded, so that the defect left the site at which it was made, or spread into the glass. A level to a charge that stayed includes that rearrangement, which needn't be undone when the carrier returns.", "HSE06": -0.96, "HISS": -0.89, "TASK": -1.47, "r²SCAN": -1.21}, {"member": "a dangling bond on N, backed by two Si, at H136, 0.6 Å into the amorphous Si₃N₄ from interface 2, Si(001) under Si₃N₄", "note": "With the passivant: In HSE06 these atoms have left their sites in the clean stack, by up to 1.7 Å: in charge +2, Si195. The energies and levels of such a charge include that rearrangement. With the passivant: In HSE06's charge +2 the defect's rebonding has left Si7 short of a bond, about 4 Å away and 1.3 Å into the Si from interface 2, Si(001) under Si₃N₄. A carrier on such an atom counts as staying at the defect, but the place given and the model of the images don't follow it there. ", "HSE06": -0.49, "HISS": -0.43, "TASK": -0.8, "r²SCAN": -0.7}], "agreement": {"margin": 0.05, "HISS against HSE06": {"on_each_member's_sign": {"agree": 2, "disagree": 0}, "on_each_pair's_order": {"agree": 1, "disagree": 0}, "mean_difference": 0.065, "mean_absolute_difference_as_percent_of_the_mean_size": 9.0, "mean_absolute_difference_in_changes_between_members_as_percent_of_their_mean_size": 2.1}, "TASK against HSE06": {"on_each_member's_sign": {"agree": 2, "disagree": 0}, "on_each_pair's_order": {"agree": 1, "disagree": 0}, "mean_difference": -0.41, "mean_absolute_difference_as_percent_of_the_mean_size": 56.6, "mean_absolute_difference_in_changes_between_members_as_percent_of_their_mean_size": 42.6}, "r²SCAN against HSE06": {"on_each_member's_sign": {"agree": 2, "disagree": 0}, "on_each_pair's_order": {"agree": 1, "disagree": 0}, "mean_difference": -0.23, "mean_absolute_difference_as_percent_of_the_mean_size": 31.7, "mean_absolute_difference_in_changes_between_members_as_percent_of_their_mean_size": 8.5}}}]}